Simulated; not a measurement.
{"series": "Cl on Se in 2H-WSe₂", "what_changes": "the dopant's concentration, and with it the shape of its ordered array", "about": "These values are gathered from the members' own records, and the series may have further members that aren't given here. A pair of members is compared in the methods that have both. The methods disagree on it if two put it in opposite orders, each by more than any stated margin, and it's otherwise too close to tell if one is within that margin. Signs are counted likewise. A percentage is null where the mean size is within the margin. Agreement between methods doesn't show that they're right.", "quantities": [{"quantity": "free electrons for each dopant, with holes negative", "methods_and_checks": ["Plane-wave PAW calculations in VASP 6.6.1 (our patched build) of ordered supercells with the undoped lattice, on r²SCAN's structures (with rVV10 in a layered host), with no spin–orbit coupling. Our own script unfolds their bands onto the host's."], "members": [{"member": "1% of the Se sites (3.2×10²⁰ cm⁻³)", "r²SCAN": 1.0, "TASK": 1.0, "LAK": 1.0}, {"member": "1.56% of the Se sites (5.0×10²⁰ cm⁻³)", "note": "In TASK it has a moment. In TASK its carriers are neither clearly free nor clearly bound. In LAK it mixes so much with the band that its mass is rough.", "r²SCAN": 1.0, "LAK": 1.0}, {"member": "2.08% of the Se sites (6.7×10²⁰ cm⁻³)", "HSE06": 1.0, "r²SCAN": 1.0, "TASK": 1.0, "LAK": 1.0}, {"member": "6.25% of the Se sites (2.0×10²¹ cm⁻³)", "note": "In LAK it has a moment. In HSE06 and r²SCAN it mixes so much with the band that its mass is rough.", "HSE06": 1.0, "r²SCAN": 1.0, "TASK": 1.0, "LAK": 1.0}], "agreement": {"margin": 0.15, "all methods": {"on_each_member's_sign": {"agree": 4, "disagree": 0}, "on_each_pair's_order": {"agree": 0, "disagree": 0, "too_close_to_tell": 6}}, "LAK against r²SCAN": {"on_each_member's_sign": {"agree": 4, "disagree": 0}, "on_each_pair's_order": {"agree": 0, "disagree": 0, "too_close_to_tell": 6}, "mean_difference": 0.0, "mean_absolute_difference_as_percent_of_the_mean_size": 0.0, "mean_absolute_difference_in_changes_between_members_as_percent_of_their_mean_size": null}, "TASK against r²SCAN": {"on_each_member's_sign": {"agree": 3, "disagree": 0}, "on_each_pair's_order": {"agree": 0, "disagree": 0, "too_close_to_tell": 3}, "mean_difference": 0.0, "mean_absolute_difference_as_percent_of_the_mean_size": 0.0, "mean_absolute_difference_in_changes_between_members_as_percent_of_their_mean_size": null}, "HSE06 against r²SCAN": {"on_each_member's_sign": {"agree": 2, "disagree": 0}, "on_each_pair's_order": {"agree": 0, "disagree": 0, "too_close_to_tell": 1}, "mean_difference": 0.0, "mean_absolute_difference_as_percent_of_the_mean_size": 0.0, "mean_absolute_difference_in_changes_between_members_as_percent_of_their_mean_size": null}}}, {"quantity": "the change in the gap between the host's band edges, at the undoped lattice, in eV", "methods_and_checks": ["Plane-wave PAW calculations in VASP 6.6.1 (our patched build) of ordered supercells with the undoped lattice, on r²SCAN's structures (with rVV10 in a layered host), with no spin–orbit coupling. Our own script unfolds their bands onto the host's. None of these functionals has the carriers' dynamical screening, which narrows a real doped crystal's gap, and only the hybrid has part of their exchange. The gap's narrowing by carriers missed our check: for Si in β-Ga₂O₃ and Zn in GaAs, HSE06 gave only about 12% of that inferred from measurements, and the meta-GGAs about 5%. For 11 isovalent dopants in tetrahedral hosts and In₂O₃, HSE06's change of gap, with the lattice free, always had the measured sign, and a median error of 0.02 eV, or 18% (15 to 34% in the meta-GGAs). It missed our check on the differences between one host's dopants. The array's shape matters. For 147 dopants in two shapes of cell, scaled to one concentration, r²SCAN's change of gap differed by a median of 0.012 eV (28% of it), and for one in ten by over 0.04 eV, or more than its own size. The edges are the host's own, at Γ and at 0.54 of the way from Γ to K, and each is the mean of any states that the dopant splits, at one k-point of the cell. Its own states, a split-off one or another valley may lie further into the gap."], "members": [{"member": "1% of the Se sites (3.2×10²⁰ cm⁻³)", "r²SCAN": -0.026, "TASK": -0.03, "LAK": -0.027}, {"member": "1.56% of the Se sites (5.0×10²⁰ cm⁻³)", "note": "In TASK it has a moment. In TASK its carriers are neither clearly free nor clearly bound. In LAK it mixes so much with the band that its mass is rough.", "r²SCAN": -0.035, "TASK": -0.032, "LAK": -0.034}, {"member": "2.08% of the Se sites (6.7×10²⁰ cm⁻³)", "HSE06": -0.035, "r²SCAN": -0.034, "TASK": -0.027, "LAK": -0.033}, {"member": "6.25% of the Se sites (2.0×10²¹ cm⁻³)", "note": "In LAK it has a moment. In HSE06 and r²SCAN it mixes so much with the band that its mass is rough.", "HSE06": -0.168, "r²SCAN": -0.101, "TASK": -0.037, "LAK": -0.003}], "agreement": {"margin": 0.01, "all methods": {"on_each_member's_sign": {"agree": 3, "disagree": 0, "too_close_to_tell": 1}, "on_each_pair's_order": {"agree": 0, "disagree": 3, "too_close_to_tell": 3}}, "TASK against r²SCAN": {"on_each_member's_sign": {"agree": 4, "disagree": 0}, "on_each_pair's_order": {"agree": 0, "disagree": 0, "too_close_to_tell": 6}, "mean_difference": 0.0175, "mean_absolute_difference_as_percent_of_the_mean_size": 39.8, "mean_absolute_difference_in_changes_between_members_as_percent_of_their_mean_size": 92.0}, "LAK against r²SCAN": {"on_each_member's_sign": {"agree": 3, "disagree": 0, "too_close_to_tell": 1}, "on_each_pair's_order": {"agree": 0, "disagree": 3, "too_close_to_tell": 3}, "mean_difference": 0.0248, "mean_absolute_difference_as_percent_of_the_mean_size": 51.5, "mean_absolute_difference_in_changes_between_members_as_percent_of_their_mean_size": 131.4}, "HSE06 against r²SCAN": {"on_each_member's_sign": {"agree": 2, "disagree": 0}, "on_each_pair's_order": {"agree": 1, "disagree": 0}, "mean_difference": -0.034, "mean_absolute_difference_as_percent_of_the_mean_size": 50.4, "mean_absolute_difference_in_changes_between_members_as_percent_of_their_mean_size": 98.5}}}, {"quantity": "the change in the gap once the lattice is free, in eV", "methods_and_checks": ["Plane-wave PAW calculations in VASP 6.6.1 (our patched build) of ordered supercells with the undoped lattice, on r²SCAN's structures (with rVV10 in a layered host), with no spin–orbit coupling. Our own script unfolds their bands onto the host's. None of these functionals has the carriers' dynamical screening, which narrows a real doped crystal's gap, and only the hybrid has part of their exchange. The gap's narrowing by carriers missed our check: for Si in β-Ga₂O₃ and Zn in GaAs, HSE06 gave only about 12% of that inferred from measurements, and the meta-GGAs about 5%. For 11 isovalent dopants in tetrahedral hosts and In₂O₃, HSE06's change of gap, with the lattice free, always had the measured sign, and a median error of 0.02 eV, or 18% (15 to 34% in the meta-GGAs). It missed our check on the differences between one host's dopants. The array's shape matters. For 147 dopants in two shapes of cell, scaled to one concentration, r²SCAN's change of gap differed by a median of 0.012 eV (28% of it), and for one in ten by over 0.04 eV, or more than its own size. The edges are the host's own, at Γ and at 0.54 of the way from Γ to K, and each is the mean of any states that the dopant splits, at one k-point of the cell. Its own states, a split-off one or another valley may lie further into the gap. To that is added the undoped host's change of gap, in r²SCAN+rVV10, under the strain that would free the doped cell."], "members": [{"member": "1% of the Se sites (3.2×10²⁰ cm⁻³)", "r²SCAN": -0.03, "TASK": -0.033, "LAK": -0.031}, {"member": "1.56% of the Se sites (5.0×10²⁰ cm⁻³)", "note": "In TASK it has a moment. In TASK its carriers are neither clearly free nor clearly bound. In LAK it mixes so much with the band that its mass is rough.", "r²SCAN": -0.039, "TASK": -0.036, "LAK": -0.038}, {"member": "2.08% of the Se sites (6.7×10²⁰ cm⁻³)", "HSE06": -0.04, "r²SCAN": -0.039, "TASK": -0.032, "LAK": -0.039}, {"member": "6.25% of the Se sites (2.0×10²¹ cm⁻³)", "note": "In LAK it has a moment. In HSE06 and r²SCAN it mixes so much with the band that its mass is rough.", "HSE06": -0.176, "r²SCAN": -0.109, "TASK": -0.044, "LAK": -0.01}], "agreement": {"margin": 0.01, "all methods": {"on_each_member's_sign": {"agree": 3, "disagree": 0, "too_close_to_tell": 1}, "on_each_pair's_order": {"agree": 0, "disagree": 3, "too_close_to_tell": 3}}, "TASK against r²SCAN": {"on_each_member's_sign": {"agree": 4, "disagree": 0}, "on_each_pair's_order": {"agree": 2, "disagree": 0, "too_close_to_tell": 4}, "mean_difference": 0.018, "mean_absolute_difference_as_percent_of_the_mean_size": 35.9, "mean_absolute_difference_in_changes_between_members_as_percent_of_their_mean_size": 87.8}, "LAK against r²SCAN": {"on_each_member's_sign": {"agree": 3, "disagree": 0, "too_close_to_tell": 1}, "on_each_pair's_order": {"agree": 0, "disagree": 3, "too_close_to_tell": 3}, "mean_difference": 0.0248, "mean_absolute_difference_as_percent_of_the_mean_size": 46.5, "mean_absolute_difference_in_changes_between_members_as_percent_of_their_mean_size": 127.0}, "HSE06 against r²SCAN": {"on_each_member's_sign": {"agree": 2, "disagree": 0}, "on_each_pair's_order": {"agree": 1, "disagree": 0}, "mean_difference": -0.034, "mean_absolute_difference_as_percent_of_the_mean_size": 45.9, "mean_absolute_difference_in_changes_between_members_as_percent_of_their_mean_size": 94.3}}}, {"quantity": "the electrons' optical mass, in free electron masses", "methods_and_checks": ["Plane-wave PAW calculations in VASP 6.6.1 (our patched build) of ordered supercells with the undoped lattice, on r²SCAN's structures (with rVV10 in a layered host), with no spin–orbit coupling. Our own script unfolds their bands onto the host's. The masses missed our check against measured plasma energies: for 10 pairs of host and dopant, HSE06's median error was 32%, and the meta-GGAs' 19 to 34%. In HSE06, Mo in In₂O₃ got no mass, and counts as a miss. P in Ge was within 1%, Sn in In₂O₃ about 10% too light, C in GaAs 45% too heavy, and Nb in SrTiO₃ 65% too light. Two labs' masses for Al in ZnO themselves differ by a factor of 1.8. Between two shapes of cell, for 120 donors and acceptors in r²SCAN, the dopant's effect on the Fermi level differed by a median of 0.006 eV (2% of its depth), and for one in ten by over 0.04 eV (9%). Its effect on the mass differed by under 4% of the mass for nine in ten."], "members": [{"member": "1% of the Se sites (3.2×10²⁰ cm⁻³)", "r²SCAN": 0.642, "LAK": 0.645}, {"member": "1.56% of the Se sites (5.0×10²⁰ cm⁻³)", "note": "In TASK it has a moment. In TASK its carriers are neither clearly free nor clearly bound. In LAK it mixes so much with the band that its mass is rough.", "r²SCAN": 0.598, "LAK": 0.613}, {"member": "2.08% of the Se sites (6.7×10²⁰ cm⁻³)", "HSE06": 0.564}, {"member": "6.25% of the Se sites (2.0×10²¹ cm⁻³)", "note": "In LAK it has a moment. In HSE06 and r²SCAN it mixes so much with the band that its mass is rough.", "HSE06": 0.646, "r²SCAN": 0.721}], "agreement": {"margin": 0.05, "all methods": {"on_each_member's_sign": {"agree": 3, "disagree": 0}, "on_each_pair's_order": {"agree": 0, "disagree": 0, "too_close_to_tell": 1}}, "LAK against r²SCAN": {"on_each_member's_sign": {"agree": 2, "disagree": 0}, "on_each_pair's_order": {"agree": 0, "disagree": 0, "too_close_to_tell": 1}, "mean_difference": 0.009, "mean_absolute_difference_as_percent_of_the_mean_size": 1.5, "mean_absolute_difference_in_changes_between_members_as_percent_of_their_mean_size": null}}}, {"quantity": "the electrons' optical mass over that of the undoped host's rigid bands with as many, less one, in %", "methods_and_checks": ["Plane-wave PAW calculations in VASP 6.6.1 (our patched build) of ordered supercells with the undoped lattice, on r²SCAN's structures (with rVV10 in a layered host), with no spin–orbit coupling. Our own script unfolds their bands onto the host's. Between two shapes of cell, for 120 donors and acceptors in r²SCAN, the dopant's effect on the Fermi level differed by a median of 0.006 eV (2% of its depth), and for one in ten by over 0.04 eV (9%). Its effect on the mass differed by under 4% of the mass for nine in ten."], "members": [{"member": "1% of the Se sites (3.2×10²⁰ cm⁻³)", "r²SCAN": 19.0, "LAK": 19.0}, {"member": "1.56% of the Se sites (5.0×10²⁰ cm⁻³)", "note": "In TASK it has a moment. In TASK its carriers are neither clearly free nor clearly bound. In LAK it mixes so much with the band that its mass is rough.", "r²SCAN": 7.0, "LAK": 10.0}, {"member": "2.08% of the Se sites (6.7×10²⁰ cm⁻³)", "HSE06": 6.0}, {"member": "6.25% of the Se sites (2.0×10²¹ cm⁻³)", "note": "In LAK it has a moment. In HSE06 and r²SCAN it mixes so much with the band that its mass is rough.", "HSE06": 12.0, "r²SCAN": 14.0}], "agreement": {"margin": 8.0, "all methods": {"on_each_member's_sign": {"agree": 2, "disagree": 0, "too_close_to_tell": 1}, "on_each_pair's_order": {"agree": 1, "disagree": 0}}, "LAK against r²SCAN": {"on_each_member's_sign": {"agree": 1, "disagree": 0, "too_close_to_tell": 1}, "on_each_pair's_order": {"agree": 1, "disagree": 0}, "mean_difference": 1.5, "mean_absolute_difference_as_percent_of_the_mean_size": 11.5, "mean_absolute_difference_in_changes_between_members_as_percent_of_their_mean_size": 25.0}}}, {"quantity": "the lattice's mean linear strain over the dopants' density, in Å³", "methods_and_checks": [{"for": ["1% of the Se sites (3.2×10²⁰ cm⁻³)", "1.56% of the Se sites (5.0×10²⁰ cm⁻³)"], "about": "r²SCAN+rVV10 in VASP 6.6.1 (our patched build): the stress of an ordered supercell, relaxed at the undoped lattice, over the host's stiffness. Against measured lattices, for 17 dopants in Si, Ge, diamond, GaAs, GaSb and two oxides, the median error in the strain over the dopants' density was 0.25 Å³, or 9%, with every sign right, which passed our check. In those oxides, Nb's in SrTiO₃ was 1% too large, and Sn's in In₂O₃ 37% too small. It has no layered host."}, {"for": ["2.08% of the Se sites (6.7×10²⁰ cm⁻³)", "6.25% of the Se sites (2.0×10²¹ cm⁻³)"], "about": "r²SCAN+rVV10 in VASP 6.6.1 (our patched build): the stress of an ordered supercell, relaxed at the undoped lattice, over the host's stiffness. Against measured lattices, for 17 dopants in Si, Ge, diamond, GaAs, GaSb and two oxides, the median error in the strain over the dopants' density was 0.25 Å³, or 9%, with every sign right, which passed our check. In those oxides, Nb's in SrTiO₃ was 1% too large, and Sn's in In₂O₃ 37% too small. It has no layered host. "}], "members": [{"member": "1% of the Se sites (3.2×10²⁰ cm⁻³)", "r²SCAN+rVV10": -2.72}, {"member": "1.56% of the Se sites (5.0×10²⁰ cm⁻³)", "note": "In TASK it has a moment. In TASK its carriers are neither clearly free nor clearly bound. In LAK it mixes so much with the band that its mass is rough.", "r²SCAN+rVV10": -2.38}, {"member": "2.08% of the Se sites (6.7×10²⁰ cm⁻³)", "r²SCAN+rVV10": -2.23}, {"member": "6.25% of the Se sites (2.0×10²¹ cm⁻³)", "note": "In LAK it has a moment. In HSE06 and r²SCAN it mixes so much with the band that its mass is rough.", "r²SCAN+rVV10": -1.25}]}, {"quantity": "the strain across c over the dopants' density, in Å³", "methods_and_checks": [{"for": ["1% of the Se sites (3.2×10²⁰ cm⁻³)", "1.56% of the Se sites (5.0×10²⁰ cm⁻³)"], "about": "r²SCAN+rVV10 in VASP 6.6.1 (our patched build): the stress of an ordered supercell, relaxed at the undoped lattice, over the host's stiffness. Against measured lattices, for 17 dopants in Si, Ge, diamond, GaAs, GaSb and two oxides, the median error in the strain over the dopants' density was 0.25 Å³, or 9%, with every sign right, which passed our check. In those oxides, Nb's in SrTiO₃ was 1% too large, and Sn's in In₂O₃ 37% too small. It has no layered host."}, {"for": ["2.08% of the Se sites (6.7×10²⁰ cm⁻³)", "6.25% of the Se sites (2.0×10²¹ cm⁻³)"], "about": "r²SCAN+rVV10 in VASP 6.6.1 (our patched build): the stress of an ordered supercell, relaxed at the undoped lattice, over the host's stiffness. Against measured lattices, for 17 dopants in Si, Ge, diamond, GaAs, GaSb and two oxides, the median error in the strain over the dopants' density was 0.25 Å³, or 9%, with every sign right, which passed our check. In those oxides, Nb's in SrTiO₃ was 1% too large, and Sn's in In₂O₃ 37% too small. It has no layered host. "}], "members": [{"member": "1% of the Se sites (3.2×10²⁰ cm⁻³)", "r²SCAN+rVV10": -2.7}, {"member": "1.56% of the Se sites (5.0×10²⁰ cm⁻³)", "note": "In TASK it has a moment. In TASK its carriers are neither clearly free nor clearly bound. In LAK it mixes so much with the band that its mass is rough.", "r²SCAN+rVV10": -2.43}, {"member": "2.08% of the Se sites (6.7×10²⁰ cm⁻³)", "r²SCAN+rVV10": -2.28}, {"member": "6.25% of the Se sites (2.0×10²¹ cm⁻³)", "note": "In LAK it has a moment. In HSE06 and r²SCAN it mixes so much with the band that its mass is rough.", "r²SCAN+rVV10": -1.34}]}, {"quantity": "the strain along c over the dopants' density, in Å³", "methods_and_checks": [{"for": ["1% of the Se sites (3.2×10²⁰ cm⁻³)", "1.56% of the Se sites (5.0×10²⁰ cm⁻³)"], "about": "r²SCAN+rVV10 in VASP 6.6.1 (our patched build): the stress of an ordered supercell, relaxed at the undoped lattice, over the host's stiffness. Against measured lattices, for 17 dopants in Si, Ge, diamond, GaAs, GaSb and two oxides, the median error in the strain over the dopants' density was 0.25 Å³, or 9%, with every sign right, which passed our check. In those oxides, Nb's in SrTiO₃ was 1% too large, and Sn's in In₂O₃ 37% too small. It has no layered host."}, {"for": ["2.08% of the Se sites (6.7×10²⁰ cm⁻³)", "6.25% of the Se sites (2.0×10²¹ cm⁻³)"], "about": "r²SCAN+rVV10 in VASP 6.6.1 (our patched build): the stress of an ordered supercell, relaxed at the undoped lattice, over the host's stiffness. Against measured lattices, for 17 dopants in Si, Ge, diamond, GaAs, GaSb and two oxides, the median error in the strain over the dopants' density was 0.25 Å³, or 9%, with every sign right, which passed our check. In those oxides, Nb's in SrTiO₃ was 1% too large, and Sn's in In₂O₃ 37% too small. It has no layered host. "}], "members": [{"member": "1% of the Se sites (3.2×10²⁰ cm⁻³)", "r²SCAN+rVV10": -2.76}, {"member": "1.56% of the Se sites (5.0×10²⁰ cm⁻³)", "note": "In TASK it has a moment. In TASK its carriers are neither clearly free nor clearly bound. In LAK it mixes so much with the band that its mass is rough.", "r²SCAN+rVV10": -2.27}, {"member": "2.08% of the Se sites (6.7×10²⁰ cm⁻³)", "r²SCAN+rVV10": -2.12}, {"member": "6.25% of the Se sites (2.0×10²¹ cm⁻³)", "note": "In LAK it has a moment. In HSE06 and r²SCAN it mixes so much with the band that its mass is rough.", "r²SCAN+rVV10": -1.06}]}]}